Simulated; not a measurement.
{"property": "how strain changes a hop's barrier", "host": "rutile GeO2", "formula": "GeO2", "defect": "an interstitial vanadium", "symbol": "V_i", "method": "Plane-wave PAW DFT, in a supercell of 144 sites with one k-point away from Γ, Gaussian smearing of 0.01 eV and no symmetry, at 0 K and without vibrations, dispersion or spin–orbit coupling. The starts are the lowest form and the highest saddle of the lowest path for long-range travel that a search with elastic bands had found in r²SCAN, without strain and with an older build. r²SCAN relaxed the atoms to 0.005 eV/Å without strain, and to 0.01 at each strain of the series. The saddle, to twice those forces, came from a minimum-mode search that tested its curvature and order once but not its ends, and was mostly followed by relaxations across that mode and our own Newton steps along it. HSE06 and PBEsol each moved the atoms again, without strain. Each method has its own lattice and elastic constants, and its cutoff's middle is 570 eV in r²SCAN, 510 eV in HSE06 and 510 eV in PBEsol. Each relaxed cell was searched for lower electronic states, with an open shell's net spin held. A strained one starts from the unstrained structure and magnetic order, so another form may come lower under strain. Dipoles come from the stress less the perfect supercell's, averaged over the defect's own symmetry. Charged formation energies have Kumagai and Oba's correction, with r²SCAN's static permittivity and its slope in the strain. Their dipoles take the band edge's own slope, in place of the program's estimated offset. A barrier is a plain difference of energies.", "known_error": "This kind missed its check against measurements. The main methods missed five measured migration volumes, all small, by 93% of their mean size on average. Only one was in a host with a gap, germanium, where r²SCAN has the right sign but over twice the size. No saddle's anisotropy was checked. A migration volume can depend on the supercell's size, mostly in oxides and Ge. In r²SCAN a larger supercell changed 13 of 77 migration volumes by over 10% and 0.5 Å³, with a median of 19% among those. Ten of them were among the 32 in oxides, and two among the five in Ge.", "definitions": "Strain and stress are positive in tension. The conventional cell's a lies along x and its b in the plane of x and y, and tensors are listed as xx, yy, zz, yz, xz and xy. The elastic dipole is minus the formation energy's slope in the strain, with the atoms' chemical potentials fixed. The relaxation volume is that energy's slope in the pressure, where 1 Å³ is 6.24 meV/GPa. It's the crystal's change of volume at a fixed number of sites. An atom's listed neighbours are only its nearest, and may leave out bonds that are over about a tenth longer. A charged defect's values depend on where its electrons go, and have the Fermi level tied to the valence band's top unless they name the conduction band. Where a strain splits either edge, dipoles and slopes take its mean. The barrier is the saddle's energy over the lowest form's, which needn't lie beside it, and leaves out the defect's formation. The migration dipole is the saddle's less the mean over the lowest form's orientations, and a positive migration volume means that pressure raises the barrier. Under biaxial strain the crystal is a film on the named plane with a free face, and under uniaxial stress a bar along the named direction with free sides, both by linear elasticity. Slopes are for the printed orientation under each equivalent plane or direction. The series takes at each sign the one that lowers the energy most, as if the defect could turn, and does so for the form and the saddle separately, so it gives the easiest copy of this hop, which needn't be enough for long-range travel. The barrier's slopes hold only while a strain splits the lowest form's orientations by less than kT.", "notes": ["This charge needn't be the stable one at a given Fermi level.", "Without strain, one such path runs only along one line, or any equivalent one, and the search found none as low that spreads further.", "All the methods share a supercell and k-point that needn't have the host's symmetry. Where an unpaired electron has nearly equal orbitals to choose from, that can pick one or turn the dipole."], "host_crystal": {"space_group": "P4_2/mnm", "a_b_c_Å": {"r²SCAN": [4.412, 4.412, 2.87], "HSE06": [4.408, 4.408, 2.861], "PBEsol": [4.428, 4.428, 2.884]}, "volume_per_atom_Å3": {"r²SCAN": 9.31, "HSE06": 9.27, "PBEsol": 9.42}, "bulk_modulus_GPa": {"r²SCAN": 241, "HSE06": 244, "PBEsol": 220}, "elastic_constants_in_r²SCAN_GPa": {"C11": 324, "C12": 181, "C13": 177, "C33": 581, "C44": 157, "C66": 259}, "band_gap_eV": {"r²SCAN": 2.5, "HSE06": 3.85, "PBEsol": 1.58}, "gap_under_pressure_meV_per_GPa": {"r²SCAN": 51.4, "HSE06": 52.8, "PBEsol": 51.4}}, "lowest_form": {"charge": 3, "net_spin_μB": 2, "structure_in_r²SCAN": {"point_group_within_0.04_Å": "2/m", "in_words": "One V lies between the sites, with 6 O at 1.86 to 2.03 Å and 2 Ge at 2.55 Å. The host's other largest moves are Ge by 0.35 Å and Ge by 0.35 Å. The largest moments, in μB, are 1.67 on V.", "nearest_atoms_Å": ["V 0.00 0.00 0.00", "O 0.98 1.58 -0.02", "O -0.98 -1.58 0.02", "O -1.29 0.77 1.31", "O 1.29 -0.77 -1.31", "O -1.30 0.80 -1.34", "O 1.30 -0.80 1.34", "Ge -2.55 0.04 0.00", "Ge 2.55 -0.04 0.00"]}, "Bader_charges_and_volumes_in_r²SCAN": "V +1.87 e and 7.0 Å³; the perfect host's Ge +2.61 e and 5.9 Å³; the perfect host's O -1.31 e and 11.0 Å³", "elastic_dipole_eV": {"r²SCAN": [26.8, 40.9, 14.2, 0.0, 0.0, 3.0], "HSE06": [28.0, 41.2, 13.3, 0.0, 0.0, 3.7], "PBEsol": [22.4, 36.7, 14.7, 0.0, 0.0, 2.0]}, "relaxation_volume_Å3": {"r²SCAN": 20.5, "HSE06": 20.7, "PBEsol": 19.9}, "relaxation_volume_with_the_Fermi_level_at_the_conduction_band_Å3": {"r²SCAN": 45.2, "HSE06": 46.0, "PBEsol": 44.6}}, "saddle": {"charge": 3, "net_spin_μB": 2, "structure_in_r²SCAN": {"point_group_within_0.04_Å": "-4", "in_words": "One V lies between the sites, with 4 O at 1.87 Å and 4 Ge at 2.64 Å. The host's other largest moves are Ge by 0.33 Å, Ge by 0.33 Å, Ge by 0.33 Å and Ge by 0.33 Å. The largest moments, in μB, are 1.68 on V.", "nearest_atoms_Å": ["V 0.00 0.00 0.00", "O 1.47 -0.91 -0.71", "O 0.91 1.47 0.71", "O -1.47 0.91 -0.71", "O -0.91 -1.47 0.71", "Ge 0.04 2.53 -0.76", "Ge -0.04 -2.53 -0.76", "Ge 2.53 -0.04 0.76", "Ge -2.53 0.04 0.76"]}, "Bader_charges_and_volumes_in_r²SCAN": "V +1.82 e and 7.4 Å³", "elastic_dipole_eV": {"r²SCAN": [35.8, 35.8, 13.3, 0.0, 0.0, 0.0], "HSE06": [37.1, 37.1, 12.7, 0.0, 0.0, 0.0], "PBEsol": [31.9, 31.9, 13.1, 0.0, 0.0, 0.0]}, "relaxation_volume_Å3": {"r²SCAN": 21.5, "HSE06": 22.1, "PBEsol": 21.2}, "relaxation_volume_with_the_Fermi_level_at_the_conduction_band_Å3": {"r²SCAN": 46.2, "HSE06": 47.4, "PBEsol": 45.9}}, "hop": {"largest_moves_between_its_ends": "V by (0.0, 0.0, 1.4) Å", "barrier_eV": {"r²SCAN": 0.74, "HSE06": 0.81, "PBEsol": 0.79}, "migration_dipole_eV": {"r²SCAN": [2.0, 2.0, -0.9, 0.0, 0.0, 0.0], "HSE06": [2.5, 2.5, -0.6, 0.0, 0.0, 0.0], "PBEsol": [2.4, 2.4, -1.6, 0.0, 0.0, 0.0]}, "migration_volume_Å3": {"r²SCAN": 1.0, "HSE06": 1.4, "PBEsol": 1.3}, "slopes_of_the_barrier": {"meV_per_%_of_biaxial_strain": {"(0 0 1)": {"r²SCAN": -45, "HSE06": -55, "PBEsol": -58}}, "meV_per_%_of_strain_under_uniaxial_stress": {"[1 0 0], [0 1 0]": {"r²SCAN": -12, "HSE06": -15, "PBEsol": -14}}}, "classical_rates_with_an_assumed_prefactor_of_1e13_per_s": {"at_400_°C": {"log10_of_hops_per_s": {"r²SCAN": 7.4, "HSE06": 7.0, "PBEsol": 7.1}, "factor_at_1_GPa_of_pressure": {"r²SCAN": 0.9, "HSE06": 0.86, "PBEsol": 0.87}, "range_of_the_methods_in_decades": 0.5}}}, "agreement_of_the_methods": "Each of the defect's volumes and slopes has 3 methods. Of the 7 that aren't close to zero, they agree on every sign, and their range is a median 4% of the largest size.", "series_in_r²SCAN": {"hydrostatic_pressure": {"volume_change_%": [-1.5, 0.0, 1.5], "pressure_GPa": [3.79, 0.0, -3.44], "lowest_form": {"mean_distance_from_V_to_its_6_nearest_O_Å": [1.955, 1.962, 1.969]}, "saddle": {"mean_distance_from_V_to_its_4_nearest_O_Å": [1.863, 1.868, 1.873]}, "barrier_eV": [0.768, 0.744, 0.724]}, "biaxial_strain_on_(0 0 1)": {"strain_%": [-2.0, -1.0, 0.0, 1.0, 2.0], "stress_GPa": [-8.91, -4.21, 0.0, 3.72, 6.98], "volume_change_per_unit_strain": 1.39, "lowest_form": {"mean_distance_from_V_to_its_6_nearest_O_Å": [1.949, 1.955, 1.962, 1.969, 1.977]}, "saddle": {"mean_distance_from_V_to_its_4_nearest_O_Å": [1.852, 1.859, 1.868, 1.877, 1.887]}, "barrier_eV": [0.846, 0.793, 0.744, 0.707, 0.693]}, "uniaxial_stress_along_[1 0 0]_unless_another_is_named": {"strain_%": [-1.0, 0.0, 1.0], "stress_GPa": [-2.09, 0.0, 2.06], "volume_change_per_unit_strain": 0.37, "lowest_form": {"direction": ["[1 0 0]", null, "[0 1 0]"], "mean_distance_from_V_to_its_6_nearest_O_Å": [1.958, 1.962, 1.961]}, "saddle": {"mean_distance_from_V_to_its_4_nearest_O_Å": [1.866, 1.868, 1.87]}, "barrier_eV": [0.862, 0.744, 0.837]}}, "run_times": ["r²SCAN relaxation and search for lower states of the perfect supercell, in the DFT code (144 atoms): 155 s on 8 vCPUs (Intel Xeon).", "r²SCAN relaxation and search for lower states, in the DFT code (145 atoms): 607 s on 8 vCPUs (AMD EPYC 9755).", "r²SCAN relaxations and searches for lower states under strain of the perfect supercell, in the DFT code, 4 runs (144 atoms): 183 to 333 s each on 8 vCPUs (AMD EPYC).", "r²SCAN relaxations and searches for lower states under strain, in the DFT code (145 atoms): 5,095 s on 8 vCPUs (AMD EPYC 9755).", "r²SCAN saddle search and search for lower states, in the DFT code (145 atoms): 2,072 s on 8 vCPUs (AMD EPYC 9755).", "r²SCAN saddle searches and searches for lower states under strain, in the DFT code (145 atoms): 2,234 s on 8 vCPUs (AMD EPYC 9755).", "HSE06 relaxation and search for lower states of the perfect supercell, in the DFT code (144 atoms): 21 s on one H200.", "HSE06 relaxation and search for lower states, in the DFT code (145 atoms): 45 s on one H100.", "HSE06 saddle search and search for lower states, in the DFT code (145 atoms): 27 s on one H100.", "PBEsol relaxation and search for lower states of the perfect supercell, in the DFT code (144 atoms): 51 s on 8 vCPUs (AMD EPYC).", "PBEsol relaxation and search for lower states, in the DFT code (145 atoms): 570 s on 8 vCPUs (AMD EPYC 9755).", "PBEsol saddle search and search for lower states, in the DFT code (145 atoms): 184 s on 8 vCPUs (AMD EPYC 9755)."]}